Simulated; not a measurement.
{"formula": "IrP2", "space_group": "P2_1/c", "property": "point defect", "of": {"defect": "Se on P's site", "site": ["P", "4e", 0.3422, 0.6183, 0.1298]}, "method": {"name": "HSE06 supercell at one k-point, with the atoms held where r²SCAN left them after a search in PBEsol, and corrected for its size", "program": "VASP 6.6.1, with our DFT code for the band gap and the permittivities, and pydefect 0.10.1 for the correction"}, "notes": ["Charges from +1 to −1 were calculated, in a supercell of 72 atoms whose images lie 11.0 Å apart. There, at one mean-value k-point, away from Γ, VASP relaxed twelve defect structures with PBEsol, and then, with r²SCAN, the best at each charge that the defect held. A relaxation stops, often at its first step in the second functional, once it is predicted to gain under 4 meV more in the first or 8 meV in the second, and that gain is counted. One that runs out of steps may have up to 50 meV left. The size correction (after Kumagai and Oba) uses a static permittivity of 20 to 22 by axis. Of two sites it is on the one that is lowest at a charge of +1, by 0.34 eV in PBEsol. Its other charges were started only there, and on another site its levels may differ.", "VASP then ran HSE06 on three of the defect's structures and on the perfect cell, with the atoms held. Those are the states that were stable in r²SCAN or might become so, and the hybrid hasn't tested any other charge. The valence-band top is the perfect cell's highest level, moved by r²SCAN's step from its k-point to the true top, and the gap of 1.2 eV is HSE06's by our DFT code. These values leave out spin–orbit coupling, which hardly changes the ground state's gap.", "Only the nearest neighbours are listed, so longer bonds may be left out.", "A shallow level's depth isn't the hybrid's own, since the model takes its mass and permittivity from the study in r²SCAN."], "caution": "Some of these results are doubtful; see the notes after them.", "structure": {"cell": {"a": 5.771, "b": 5.806, "c": 5.87, "beta": 111.32}, "sites": [["Ir", "4e", 0.2278, 0.0011, 0.2085], ["P", "4e", 0.1654, 0.1235, 0.8119], ["P", "4e", 0.3422, 0.6183, 0.1298]], "relaxed_in": "r²SCAN", "starting_structure": "a calculated one from the Materials Project"}, "values": {"host_band_gap_eV": 1.17, "stable_charges": [1, 0], "further_charges_may_be_stable": true, "transition_levels": [{"charges": "+1/0", "above_valence_band_eV": 1.14, "below_conduction_band_eV": 0.03, "kind": "shallow donor"}]}, "ground_state": {"method": "r²SCAN", "program": "our DFT code", "energy_above_hull_meV_per_atom": 0, "magnetic_order": "none"}, "notes_on_the_results": {"notes": ["As the Fermi level rises through the gap, the defect's charge goes from +1 to 0. (+1/0) is shallow: no deeper state of its electron was found, and a hydrogen-like model with a calculated band mass of 0.83 free-electron masses binds it by roughly 0.028 eV. No negative state was found to be stable in the gap (though the crossing (+1/−1) lies only 0.12 eV inside the conduction band).", "Counting from the valence-band top, the study from r²SCAN's energies, in the same gap, has (+1/0) shallow, about 0.028 eV from the conduction-band bottom by a hydrogen-like model.", "At a charge of +1, it has 1 P at 2.32 Å and 3 Ir at 2.47 Å, where P had 1 P at 2.22 Å and 3 Ir at 2.41 Å.", "In HSE06 some of the charge is in a band at a charge of 0, so that state is left out.", "This method can miss carriers that trap themselves on low-spin Co in its oxides, so it may miss one on Ir here, and a shallow level may in truth be deep. At a charge of −1 the extra electrons spread widely from each of the search's usual starting structures that settled in PBEsol, whose conduction band lies too low. So four distorted starting structures were relaxed again at a k-point where that band lies 0.10 eV higher. None gave a settled structure with those electrons localised in the gap. A DX centre isn't ruled out.", "These further numbers aren't settled. A state at a charge of 0 isn't counted, since some of the charge is in a band. If it is counted, then by HSE06's own states, at +1, 0 and −1, (+1/0) lies 0.24 eV inside the conduction band. The energy of so spread an electron depends on the cell. At its one k-point, the perfect crystal's lowest empty level lies 0.50 eV above the conduction-band bottom, and the electron gains up to 0.12 eV by exchange with itself.", "The remaining notes are on the crystal's structure and ground state.", "At its size, the gap in r²SCAN is typically 20 to 40% too narrow, by our tests, and can be under half the real one."], "on_the_method": {"known_error": "Twenty donors' levels were 0.13 eV from measured ones on average, but the eight deeper than 0.1 eV were 0.3 off and the worst 1.2."}}, "run_times": {"this_property": ["Our DFT code, r²SCAN single point (12 atoms, 48 k-points): 7 s on 4 vCPUs (AMD EPYC).", "Our DFT code, HSE06 single point with band energies (12 atoms, 80 k-points, bands at 5 k-points): 1.7 min on 16 vCPUs (AMD EPYC).", "Our DFT code, r²SCAN single point with band energies (12 atoms, 96 k-points, bands at 4 k-points): 13 s on 4 vCPUs (AMD EPYC).", "Our DFT code, r²SCAN DFPT Γ-point phonons, permittivity and Born charges with their ground state (12 atoms, 80 k-points, further k-points of its own for the field's response): 34 s on 16 vCPUs (AMD EPYC).", "pydefect, finite-size charge corrections, 13 runs: 1 to 3 s each on 4 vCPUs (AMD EPYC), summing to 26 s.", "Its runs, timed or not, include those on the perfect crystal, and the semilocal search for the defect's structures."]}}